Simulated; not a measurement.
{"formula": "KBi2SbO6", "space_group": "R3", "property": "refractive index and optical absorption", "method": {"name": "r²SCAN by independent particles, moved to HSE06's gap, without excitons, local fields, phonons or spin–orbit coupling", "program": "dft", "known_error": "In our tests on 54 crystals with direct gaps over 1.2 eV, it missed the refractive index measured below the gap by 3% on average, while Abbe numbers were about a quarter too high, and absorption near the edge was often only half the measured."}, "notes": ["The onsets share the error of HSE06's gap. In our tests on 56 compounds of Tl, Pb or Bi, HSE06 without spin–orbit coupling missed the measured gap by 0.5 eV on average, and was usually too wide.", "Coordinates of k are in the reciprocal axes of the conventional cell.", "The remaining notes are on the crystal's structure and ground state.", "With spin–orbit coupling a gap in r²SCAN is usually too narrow, so it needn't be nearer the real one than the gap without."], "caution": "Some of these results are doubtful; see the notes after them.", "values": {"refractive_index_at_long_wavelengths": 2.19, "electronic_permittivity": 4.78, "refractive_index_at_589_nm": 2.28, "refractive_index_at_589_nm_by_polarisation": {"across c": 2.3, "along c": 2.23}, "birefringence_at_long_wavelengths": 0.058, "birefringence_at_589_nm": 0.069, "abbe_number": 17, "onset_of_direct_absorption_at_1_per_μm_eV": 4.03, "onset_above_band_gap_eV": 0.22, "onset_of_direct_absorption_at_10_per_μm_eV": 4.05, "direct_absorption_at_589_nm_per_μm": 0, "efficiency_of_an_ideal_solar_cell_0.5_μm_thick_by_direct_absorption_percent": 0.0}, "structure": {"cell": {"a": 5.966, "c": 15.323}, "sites": [["K", "3a", 0, 0, 0], ["Bi", "3a", 0, 0, 0.2222], ["Bi", "3a", 0, 0, 0.7298], ["Sb", "3a", 0, 0, 0.5249], ["O", "9b", 0.0612, 0.363, 0.1284], ["O", "9b", 0.1006, 0.7039, 0.2823]], "relaxed_in": "r²SCAN", "starting_structure": "a calculated one from the Alexandria database"}, "ground_state": {"method": "r²SCAN", "program": "dft", "energy_above_hull_meV_per_atom": 80, "magnetic_order": "none"}, "notes_on_the_results": {"notes": ["Every transition is moved up by 0.70 eV, which makes the least direct gap 4.03 eV, as in HSE06. The band gap in HSE06 is 3.81 eV, and without phonons nothing is absorbed between the two.", "The transition across r²SCAN's least direct gap, at a point near k = (0.63, −0.38, 0.86), is allowed: its Kane energy 2|p|²/m is 1.21 eV, as a mean over polarisations (1.6 across c and 0.41 along c).", "Up to 11 eV, the mean ε₂, smoothed by 0.1 eV, has peaks of 5.9 at 4.7 eV and 7.4 at 6.2 eV.", "Spin–orbit coupling, which is left out, narrows the least direct gap by 0.77 eV, and may move the onsets by as much. A solar cell's efficiency could be far from this one.", "The remaining notes are on the crystal's structure and ground state.", "Without spin–orbit coupling, a wide gap in r²SCAN of an oxide of Bi is typically within about 10% of the measured edge of absorption."]}, "run_times": {"this_property": ["HSE06 single point with band energies (10 atoms, 50 k-points, bands at 5 k-points): 22 s on 16 vCPUs (Intel Xeon).", "r²SCAN single point with independent-particle optics (10 atoms, 5×5×5 k-mesh, 78 bands, k·p interpolation between the k-points): 29 s on 4 vCPUs (Intel Xeon).", "r²SCAN single point with independent-particle optics (10 atoms, 5×5×5 k-mesh, 1 k-point for the optics, 17 empty bands): 13 s on 4 vCPUs (Intel Xeon).", "Together these used 8.7 vCPU-minutes."]}}